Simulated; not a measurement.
{"formula": "BaSb2B4O12", "space_group": "C2/c", "property": "elastic stiffness", "method": {"name": "r²SCAN, from the stresses under strains of about 1% with the atoms relaxed, at 0 K", "program": "dft", "known_error": "In our tests of r²SCAN on semiconductors and insulators without moments, the bulk modulus was typically 6% from the measured one (167 crystals), and the shear modulus 4%, mostly too high (57)."}, "notes": ["The constants are the independent ones, in Voigt's notation, with x along a and y in the plane of a and b.", "The first three moduli are a polycrystal's, as Hill's means of Reuss's and Voigt's bounds, and they give the sound speeds and the Debye temperature. The hydrostatic bulk modulus is a single crystal's, in the limit of zero pressure. The minimum conductivity is Cahill's estimate of what vibrations alone would carry in the same solid fully disordered, at high temperature, and isn't the crystal's.", "An elastically stable crystal can still have unstable vibrations.", "The values leave out spin–orbit coupling.", "The remaining notes are on the crystal's structure and ground state.", "The gap in r²SCAN is typically 20 to 30% too narrow, by our tests."], "caution": "Some of these results are doubtful; see the notes after them.", "structure": {"cell": {"a": 6.982, "b": 11.857, "c": 11.108, "beta": 102.64}, "sites": [["Ba", "4e", 0, 0.5339, 0.25], ["Sb", "4c", 0.25, 0.25, 0], ["Sb", "4e", 0, 0.1924, 0.25], ["B", "8f", 0.1175, 0.0273, 0.8915], ["B", "8f", 0.1482, 0.1719, 0.6203], ["O", "8f", 0.0279, 0.2617, 0.5872], ["O", "8f", 0.0768, 0.0621, 0.6232], ["O", "8f", 0.1531, 0.3186, 0.3423], ["O", "8f", 0.1627, 0.0768, 0.3543], ["O", "8f", 0.1939, 0.1824, 0.1486], ["O", "8f", 0.2255, 0.4049, 0.0624]], "relaxed_in": "r²SCAN", "starting_structure": "a measured one from the Crystallography Open Database"}, "values": {"bulk_modulus_GPa": 86.5, "shear_modulus_GPa": 48.7, "young_modulus_GPa": 123, "poisson_ratio": 0.26, "elastically_stable": true, "elastic_constants_GPa": {"C11": 194, "C12": 65.2, "C13": 58.7, "C22": 196, "C23": 55.5, "C33": 95.7, "C44": 55.5, "C55": 55.5, "C66": 71.9, "C15": 28.6, "C25": -7.0, "C35": -22.2, "C46": 29.4}, "density_g_per_cm3": 4.56, "hydrostatic_bulk_modulus_GPa": 79.3, "bulk_modulus_bounds_GPa": [79.3, 93.8], "shear_modulus_bounds_GPa": [40.4, 57.0], "universal_anisotropy_index": 2.2, "bulk_over_shear_modulus": 1.78, "young_moduli_along_x_y_z_GPa": [118, 157, 55.4], "linear_compressibilities_along_x_y_z_per_TPa": [1.09, 2.24, 9.28], "longitudinal_sound_speed_km_per_s": 5.76, "transverse_sound_speed_km_per_s": 3.27, "mean_sound_speed_km_per_s": 3.63, "debye_temperature_K": 475, "minimum_lattice_thermal_conductivity_W_per_m_K": 1.3}, "ground_state": {"method": "r²SCAN", "program": "dft", "energy_above_hull_meV_per_atom": 0, "magnetic_order": "none"}, "notes_on_the_results": {"notes": ["The crystal is so anisotropic that its polycrystal's shear modulus, and what follows from that, is only a rough guide."]}, "run_times": {"this_property": ["r²SCAN relaxation in a fixed cell for the elastic constants, 9 runs (38 atoms, 45 k-points): from 18 s (2 steps) to 63 s (6 steps) on 16 vCPUs (AMD EPYC), summing to 6.2 min."]}}